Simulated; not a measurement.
{"formula": "YbHfRh2", "space_group": "P4/mmm", "property": "relaxed structure and formation energy", "method": {"name": "r²SCAN", "program": "our DFT code", "known_error": "On alloys and other crystals with few anions or none in our tests, it missed measured formation enthalpies by 0.05 eV per atom and volumes by 1.5% on average. Its competing phases and elements may have used any of our builds. Put on one zero, their energies agreed within 0.13 meV per atom in nine of ten, but about one magnetic run in fifty ended in another state."}, "notes": ["A learned potential took the relaxation's first steps, and DFT finished it. No distortion of lower symmetry was looked for, except any that an order of spins or orbitals brings, so the crystal may be unstable against one.", "The values with spin–orbit coupling rest on a further run, with no atom moved and the spins started along c. All the others leave it out. In our tests on six compounds, our DFT code and VASP differed by 0.01 eV per atom on average in the coupling's effect on the formation energy.", "The hull is built from a list of measured and predicted phases of these elements, in the same method. Most of those were relaxed by a learned potential and then loosely by DFT, which in a few left the potential's cell as it was.", "In our tests the cohesive energies of 22 transition metals missed by 0.4 eV per atom on average, and a compound carries its elements' errors in proportion.", "The states at the Fermi level are averaged over about 0.1 eV.", "The formation energy is relative to fcc Yb, hcp Hf and fcc Rh.", "r²SCAN binds trivalent Yb too weakly, by about 0.6 eV for each Yb atom beyond its usual error, and divalent YbCl₂ by 0.4, in our tests against measurement. It also puts Yb's filled 4f levels too high, which narrows the gap of a compound of divalent Yb or closes it."], "caution": "Some of these results are doubtful; see the notes after them.", "structure": {"cell": {"a": 3.246, "c": 6.939}, "sites": [["Yb", "1a", 0, 0, 0], ["Hf", "1b", 0, 0, 0.5], ["Rh", "2h", 0.5, 0.5, 0.2795]], "relaxed_in": "r²SCAN", "before_relaxation": {"source": "a guess, made by putting other elements into another crystal's structure, and relaxing or resizing it with learned potentials", "space_group": "P4/mmm", "cell": {"a": 3.241, "c": 6.884}, "sites": [["Yb", "1a", 0, 0, 0], ["Hf", "1b", 0, 0, 0.5], ["Rh", "2h", 0.5, 0.5, 0.2782]]}}, "values": {"formation_energy_eV_per_atom": -0.885, "energy_above_hull_meV_per_atom": 0, "cohesive_energy_eV_per_atom": 5.7, "band_gap_eV": 0.0, "states_at_fermi_level_per_eV_per_atom": 1.29, "unenhanced_sommerfeld_coefficient_mJ_per_K2_per_mol_of_atoms": 3.04, "density_g_per_cm3": 12.66, "volume_Å3_per_atom": 18.28, "magnetic_order": "ferromagnetic", "kind_of_order_is_decided_in_this_method": false, "net_moment_μB_per_formula_unit": 0.35, "formation_energy_with_spin_orbit_eV_per_atom": -0.908, "band_gap_with_spin_orbit_eV": 0.0, "states_at_fermi_level_with_spin_orbit_per_eV_per_atom": 1.67, "dimensions_of_bonding": 3, "is_polar": false, "nearest_neighbours_Å": {"Hf–Rh": 2.76, "Yb–Rh": 3.0}, "neighbours": {"Yb": "8 Rh at 3.00 Å, 4 Yb at 3.25 Å and 2 Hf at 3.47 Å", "Hf": "8 Rh at 2.76 Å, 4 Hf at 3.25 Å and 2 Yb at 3.47 Å", "Rh": "4 Hf at 2.76 Å, 4 Yb at 3.00 Å and 5 Rh (1 at 3.06 and 4 at 3.25 Å)"}, "lowest_mixture_of_other_formulas": [{"formula": "YbHf2Rh3", "space_group": "P4/mmm", "share_of_atoms": 0.667, "formation_energy_eV_per_atom": -0.9, "structure_is_by_analogy": true}, {"formula": "Yb5HfRh6", "space_group": "Immm", "share_of_atoms": 0.333, "formation_energy_eV_per_atom": -0.76, "structure_is_by_analogy": true}], "energy_above_that_mixture_meV_per_atom": -31}, "notes_on_the_results": {"notes": ["Learned potentials relaxed some other structures of this formula and put them higher, and DFT didn't calculate them. The nearest is in space group Fm-3m, and is estimated to lie about 95 meV per atom higher.", "The relaxed crystal is itself among the listed phases, one built by analogy with a form of YHfRh₂.", "The magnetic order is undecided, since the lowest states are too close to rank with confidence. DFT often gives a metal weak moments that the real one lacks, so this one's may not be real.", "Spin–orbit coupling's change in the states at the Fermi level is so large that it may come from a sharp peak in the density of states, and is then unreliable.", "Spin–orbit coupling takes its largest spin moment from 0.35 to 0.22 μB."]}, "run_times": {"relaxation_and_ground_state": ["The learned potential PET-MAD, first guess at the structure, which DFT may not use (4 atoms): 9 s on 4 vCPUs (Intel Xeon).", "Our DFT code, r²SCAN single point, 3 runs (spin-polarised): from 36 s (4 atoms, 128 k-points) to 8.3 min (8 atoms, 216 k-points, light settings) on 4 vCPUs (Intel Xeon), summing to 11 min.", "Our DFT code, r²SCAN single point (8 atoms, 1,400 k-points, spin-polarised): 2.4 min on 16 vCPUs (Intel Xeon).", "Our DFT code, r²SCAN relaxation (4 atoms, 486 k-points, spin-polarised, 6 steps): 30 s on 4 vCPUs (Intel Xeon).", "Our DFT code, r²SCAN single point, 7 runs (light settings): from 5 s (4 atoms, 432 k-points) to 45 s (8 atoms, 256 k-points, spin-polarised) on 4 vCPUs (Intel Xeon), summing to 2.4 min.", "Our DFT code, r²SCAN relaxation, 2 runs (spin-polarised): 4.3 min (4 atoms, 2,800 k-points, 7 steps) and 7.5 min (8 atoms, 1,400 k-points, 5 steps) on 16 vCPUs (Intel Xeon).", "Our DFT code, r²SCAN single point with band energies (4 atoms, 2,800 k-points, bands at 270 k-points, spin-polarised): 78 s on 16 vCPUs (Intel Xeon).", "Our DFT code, r²SCAN single point with density of states (4 atoms, 2,000 k-points, spin-polarised): 4.3 min on 4 vCPUs (Intel Xeon).", "Our DFT code, r²SCAN+SOC single point with density of states (4 atoms, 2,000 k-points): 40 s on 16 vCPUs (Intel Xeon).", "Together these used 5.5 vCPU-hours."]}}